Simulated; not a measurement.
{"formula": "NaBiMnF6", "space_group": "P-31c", "property": "Bader charges", "method": {"name": "r²SCAN+U (U = 1.7 eV on Mn), with Bader's analysis of the density", "program": "our DFT code", "known_error": "In our tests on over 100 crystals, our DFT code's and VASP's mean charges of an element differed by 0.01 e in the median, and by about 0.3 e at most, in perchlorates, where our DFT code's match a calculation with all the electrons."}, "notes": ["A Bader charge is not an oxidation state: in a salt it's usually smaller, and in an alloy it also counts how the atoms share the space.", "Our own script averages the atoms' charges, and gives any maximum of the density on a bond between two like atoms of a non-metal or metalloid to those atoms.", "The values leave out spin–orbit coupling.", "The remaining notes are on the crystal's structure and ground state.", "In our tests on five chlorides and bromides, the gap in r²SCAN with a U was up to 1.5 eV too narrow. We have tested no fluoride, whose gap may be several eV too narrow.", "With spin–orbit coupling a gap in r²SCAN+U is usually too narrow, so it needn't be nearer the real one than the gap without.", "r²SCAN+U can choose the wrong magnetic order, or give one to a crystal that really has none."], "caution": "The crystal's structure or ground state is in some doubt; see the notes after the results.", "values": {"mean_charges_e": {"Na": 0.9, "Bi": 2.27, "Mn": 1.66, "F": -0.81}, "mean_basin_volumes_Å3": {"Na": 7.8, "Bi": 17.8, "Mn": 9.9, "F": 16.2}}, "structure": {"cell": {"a": 5.575, "c": 9.912}, "sites": [["Na", "2c", "1/3", "2/3", 0.25], ["Bi", "2b", 0, 0, 0], ["Mn", "2d", "2/3", "1/3", 0.25], ["F", "12i", 0.0211, 0.3453, 0.6324]], "relaxed_in": "r²SCAN+U (U = 1.7 eV on Mn)", "starting_structure": "a calculated one from the Alexandria database"}, "ground_state": {"method": "r²SCAN+U", "program": "our DFT code", "energy_above_hull_meV_per_atom": 41, "magnetic_order": "antiferromagnetic"}, "notes_on_the_results": {"notes": ["The remaining notes are on the crystal's structure and ground state.", "The ground state's band edges weren't searched for again with spin–orbit coupling, so its gap with that may be too wide."]}, "run_times": {"this_property": ["Our DFT code, r²SCAN+U single point with Bader charges (36 atoms, 96 k-points, spin-polarised): 4.3 min on 16 vCPUs (Intel Xeon)."]}}